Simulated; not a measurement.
{"formula": "Mn2Ge", "space_group": "Pnma", "property": "plasma frequency and Fermi velocity", "method": {"name": "r²SCAN", "program": "The DFT code and BoltzTraP2 26.3.1", "known_error": "In our tests on 28 metals, its plasma frequencies missed the measured ones by 13% in the median and were mostly too high, most of all in the magnets Fe and FeSn, at 1.7 and 2.6 times the measured."}, "notes": ["BoltzTraP2 interpolated the bands from 850 irreducible k-points. The sums over the Fermi surface are at 300 K, without spin–orbit coupling. The plasma frequency is Drude's, unscreened. All electrons are taken to have one mean free path λ, which isn't calculated. Correlations that make electrons heavier are left out.", "These are the figures of the magnetic order that is given, and can change much with that order.", "The remaining notes are on the crystal's structure and ground state.", "r²SCAN can give a metal moments that are too large, or that the real one lacks, and can choose the wrong order.", "r²SCAN's large moments on Mn made several metals' volumes over 5% too large in our tests."], "values": {"plasma_frequency_eV": 2.75, "rms_fermi_velocity_1e5_m_per_s": 2.64, "resistivity_times_mean_free_path_1e-16_ohm_m2": 18.5, "lowest_plasma_frequency_eV": 2.35, "highest_plasma_frequency_eV": 3.31, "resistivity_times_mean_free_path_along_best_axis_1e-16_ohm_m2": 12.9, "resistivity_times_mean_free_path_along_worst_axis_1e-16_ohm_m2": 24.8}, "structure": {"cell": {"a": 6.089, "b": 3.828, "c": 7.711}, "sites": [["Mn", "4c", 0.047, 0.25, 0.1912], ["Mn", "4c", 0.1469, 0.25, 0.5591], ["Ge", "4c", 0.238, 0.25, 0.8751]], "relaxed_in": "r²SCAN", "starting_structure": "a calculated one from the Open Quantum Materials Database"}, "ground_state": {"method": "r²SCAN", "program": "dft", "energy_above_hull_meV_per_atom": 13, "magnetic_order": "antiferromagnetic"}, "notes_on_the_results": {"notes": ["The plasma frequency is 3.31 eV along b, 2.51 along a and 2.35 along c, with a root mean square of 2.75. On their own k-mesh, these sums have 0.62 states per eV and atom at the Fermi level.", "The resistivity times λ is 12.9 × 10⁻¹⁶ Ω m² along b, 22.8 along a and 24.8 along c, with a harmonic mean of 18.5."]}, "run_times": {"this_property": ["r²SCAN single point with band energies, 6 runs (12 atoms, 500 k-points, spin-polarised): from 26 s (bands at 116 k-points) to 46 s (bands at 320 k-points) on 16 vCPUs (AMD EPYC), summing to 3.8 min.", "BoltzTraP2, band interpolation and Boltzmann transport, 3 runs (12 atoms): from 5 s (12 bands, 116 irreducible k-points) to 6 s (14 bands, 850 irreducible k-points) on 4 vCPUs (AMD EPYC), summing to 17 s.", "Together these used 62 vCPU-minutes."]}}